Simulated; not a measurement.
{"formula": "GaNbF6", "space_group": "R-3", "property": "lattice thermal conductivity", "of": {"temperature_K": 300}, "method": {"name": "harmonic phonons by finite displacements in r²SCAN", "program": "Our DFT code for the forces and phonopy 4.13 for the interpolation, with our own scripts for the force constants and sums", "known_error": "In our tests of r²SCAN, 11 of 136 crystals with a measured structure had an imaginary mode, and in 7 crystals whose lowest mode was at 20i to 73i cm⁻¹, VASP's lay within 9 cm⁻¹ of it."}, "notes": ["Wavevectors q are in the reciprocal axes of the conventional cell.", "The remaining notes are on the crystal's structure and ground state.", "The gap of a halide in r²SCAN is typically 25 to 35% too narrow, by our tests."], "caution": "Some of these results are doubtful; see the notes after them.", "structure": {"cell": {"a": 5.301, "c": 17.338}, "sites": [["Ga", "3a", 0, 0, 0], ["Nb", "3b", 0, 0, 0.5], ["F", "18f", -0.0034, 0.2902, 0.5643]], "relaxed_in": "r²SCAN", "starting_structure": "a calculated one, made by putting other elements into a structure from the Materials Project or the Crystallography Open Database and relaxing it with the learned potential PET-OMat"}, "values": {"conductivity_W_per_m_K": null}, "ground_state": {"method": "r²SCAN", "program": "our DFT code", "energy_above_hull_meV_per_atom": 74, "magnetic_order": "none"}, "notes_on_the_results": {"notes": ["No conductivity was calculated, since the Boltzmann equation needs every phonon to be real.", "There are imaginary modes at 3 of the 4 wavevectors that were calculated. The lowest calculated mode is 40i cm⁻¹ at q = (0, 1/2, 1). It has 64% of its kinetic energy on Ga, 25% on F and 11% on Nb. Ga moves furthest. So the crystal would distort at 0 K, unless zero-point motion prevents it. Heat can make such a structure stable, which harmonic phonons can't show."]}, "run_times": {"this_property": ["Our DFT code, r²SCAN single point, 43 runs: from 7 s (8 atoms, 128 k-points) to 37 s (16 atoms, 64 k-points) on 4 vCPUs (AMD EPYC), summing to 18 min.", "Our DFT code, r²SCAN DFPT permittivity and Born charges with their ground state (8 atoms, 81 k-points, further k-points of its own for the field's response): 29 s on 4 vCPUs (Intel Xeon 6975P-C).", "phonopy, phonon spectrum and thermal properties from given force constants (8 atoms): 3 s on 4 vCPUs (AMD EPYC).", "phonopy, phonon density of states from given force constants (8 atoms): 3 s on 4 vCPUs (AMD EPYC).", "Together these used 73 vCPU-minutes."]}}